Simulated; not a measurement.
{"material": "amorphous N₃₁H₂₆Si₂₃C₂₀ at 2.621 g/cm³", "family": "covalent amorphous films", "design": {"base": "C", "second": "H", "second_percent": 26, "third": "N", "third_percent": 31, "fourth": "Si", "fourth_percent": 23, "packing": 94}, "nominal_atomic_percent": {"C": 20.0, "H": 26.0, "N": 31.0, "Si": 23.0}, "method": "One cell of this glass, which learned potentials quenched from the melt and DFT then relaxed. One cell's values scatter about the glass's. Springs hindered gas molecules from forming while it was hot, and where there is Si they also hinder any O from bonding to C or H. The density is an input. So fast a quench leaves far more dangling bonds than a real film has, and the composition may really crystallise or unmix. VASP then calculated the cells in r²SCAN+rVV10 at one k-point, without spin. A cell counts as relaxed if no force is over 0.15 eV/Å. A learned potential proposes how the ions follow a strain or a field, and directions in which it slides are pinned. That can leave one cell's modulus a fifth too high. The moduli are Voigt's averages, an upper bound. Neighbours are counted within 0.4 Å of the sum of their covalent radii but not across four-membered rings, and their means are over the atoms other than hydrogen. The mean bond length averages each kind of bond's median, and leaves out bonds to hydrogen. The formation energy is from the elements' crystals and molecules, whose runs had their own cutoff and k-meshes, with no correction. The electrons' responses are plain r²SCAN's. The spectrum is of independent electrons on a finer mesh, with the empty bands raised by HSE06's shift. The index is at 633 nm, from ε∞ in a finite field, with that spectrum's dispersion. A defect's absorption can pull a cell's index below √ε∞.", "check_against_measurements": {"summary": "Against measurements on deposited films, at their measured densities, this method's mean error, and its root-mean-square error in a change, were: Young's modulus 15% high and 31% (9 cases, and 4 with no value); index 31% high and 76% (10 cases, and 7 with no value); dielectric constant κ 4% low and 23% (13 cases, and 1 with no value). Over amorphous materials of all sorts, they were 1% high and 2% for 50 bond lengths, and 1% high and 13% for 53 coordination numbers. The index did no better than predicting no change. No formation energy or thermal conductivity was compared.", "properties": {"Young's modulus": {"bar": "missed, with an error in a change of 31%, against a bar of 22% and 143% for predicting no change", "least_change_taken_as_resolved": "37%"}, "dielectric constant κ": {"bar": "missed, with an error in a change of 23%, against a bar of 15% and 40% for predicting no change", "least_change_taken_as_resolved": "27%"}, "mean bond length": {"bar": "missed, with an error in a change of 2.7% among films, against a bar of 2% and 22% for predicting no change", "least_change_taken_as_resolved": "4%"}, "mean coordination number": {"bar": "missed, with an error in a change of 13% (15% among films), against a bar of 10% and 69% for predicting no change", "least_change_taken_as_resolved": "17%"}}, "failed": {"refractive index": "an error in a change of 76%, against a bar of 3.5% and 18% for predicting no change"}}, "atoms_in_the_cell": {"C": 24, "H": 32, "N": 38, "Si": 28}, "density_g_per_cm3": 2.621, "youngs_modulus_gpa": 198.801, "mean_coordination": 3.489, "mean_bond_length_angstrom": 1.696, "formation_energy_ev_per_atom": -0.513, "pressure_gpa": 3.98, "static_dielectric_constant": 7.448, "refractive_index": 1.969, "bulk_modulus_gpa": 141.794, "shear_modulus_gpa": 78.495, "electronic_dielectric_constant": 4.205, "hse06_gap_between_levels_at_gamma_ev": 1.36, "failures": [], "structure_from_the_learned_potential": {"cubic_cell_side_angstrom": 10.127, "positions_angstrom": {"C": [[1.927, 2.513, 1.13], [8.359, 6.874, 8.188], [2.075, 2.066, 2.52], [9.872, 3.177, 8.599], [0.389, 6.362, 9.373], [5.835, 6.938, 8.795], [3.365, 2.141, 8.046], [9.626, 7.49, 8.841], [4.755, 2.68, 8.417], [0.164, 8.839, 3.684], [7.577, 0.292, 2.43], [4.752, 3.853, 9.369], [7.34, 2.467, 3.347], [1.981, 3.827, 0.751], [7.882, 3.738, 3.861], [7.119, 9.513, 3.358], [5.111, 2.023, 2.31], [7.056, 7.67, 8.246], [9.244, 8.307, 10.076], [8.127, 1.59, 2.644], [9.079, 6.016, 2.222], [9.244, 2.103, 1.834], [5.926, 2.316, 3.4], [5.175, 1.56, 1.02]], "H": [[5.77, 4.197, 9.515], [6.077, 3.862, 1.599], [4.192, 4.681, 8.926], [6.704, 5.244, 0.949], [8.206, 6.966, 4.333], [5.103, 3.136, 7.499], [8.914, 3.507, 9.029], [0.806, 5.776, 8.548], [6.161, 6.0, 9.249], [9.969, 1.331, 1.612], [9.751, 2.928, 2.319], [9.228, 9.738, 2.316], [8.514, 7.704, 0.494], [4.096, 2.301, 2.511], [9.96, 6.495, 1.823], [8.876, 5.119, 1.647], [4.336, 3.659, 0.224], [8.199, 5.921, 8.711], [7.234, 8.578, 8.793], [4.223, 1.663, 0.506], [8.968, 3.695, 3.952], [6.82, 8.045, 7.27], [5.154, 6.612, 8.011], [0.476, 3.874, 8.99], [1.984, 4.036, 9.812], [7.599, 4.503, 3.142], [9.316, 5.713, 3.233], [9.954, 5.666, 10.01], [8.217, 6.679, 2.176], [2.665, 2.984, 8.007], [8.862, 2.468, 0.876], [3.422, 1.748, 7.044]], "N": [[4.553, 0.584, 5.193], [3.808, 3.266, 5.469], [1.414, 7.086, 10.062], [5.755, 7.034, 3.4], [5.057, 10.022, 7.9], [2.542, 8.485, 7.548], [7.852, 7.345, 5.231], [9.68, 9.54, 4.728], [9.259, 1.912, 6.043], [5.864, 5.313, 5.571], [1.463, 9.914, 0.538], [3.942, 5.07, 3.509], [2.43, 0.796, 2.791], [9.947, 9.029, 2.457], [2.819, 1.067, 8.858], [4.249, 6.537, 1.063], [10.057, 9.795, 7.37], [4.229, 9.382, 2.745], [3.803, 8.958, 0.009], [7.597, 1.36, 8.181], [1.789, 1.119, 5.474], [6.301, 8.436, 1.045], [8.584, 4.704, 6.335], [2.668, 8.525, 4.785], [5.078, 8.044, 5.965], [6.494, 2.641, 6.022], [8.59, 9.631, 9.869], [3.15, 6.012, 6.125], [0.067, 1.81, 9.067], [1.939, 3.053, 3.497], [2.083, 4.955, 1.517], [1.414, 5.957, 4.039], [1.149, 3.97, 6.022], [2.072, 7.902, 2.084], [0.419, 6.868, 6.402], [7.152, 10.027, 6.049], [6.148, 1.011, 0.227], [6.269, 4.839, 1.765]], "Si": [[1.501, 1.294, 9.91], [2.147, 2.731, 5.235], [2.295, 4.734, 3.169], [5.731, 8.593, 2.681], [3.355, 7.756, 6.17], [5.032, 7.767, 0.109], [9.103, 0.562, 8.618], [3.46, 9.627, 8.592], [7.195, 9.869, 0.736], [5.121, 2.207, 5.032], [0.721, 8.264, 7.584], [1.48, 5.663, 5.749], [7.166, 4.141, 5.493], [5.455, 9.703, 6.269], [5.92, 1.238, 8.672], [7.998, 9.198, 4.863], [2.554, 6.574, 1.03], [3.307, 10.071, 4.136], [1.641, 7.675, 3.735], [8.875, 6.395, 6.518], [5.039, 5.804, 2.419], [0.688, 8.451, 0.914], [7.648, 1.488, 6.49], [4.206, 4.917, 5.232], [9.771, 3.446, 6.717], [2.982, 9.538, 1.508], [6.051, 6.94, 5.06], [0.276, 0.564, 5.901]]}}, "structure_relaxed_by_dft": {"cubic_cell_side_angstrom": 10.127, "positions_angstrom": {"C": [[1.925, 2.521, 1.141], [8.357, 6.88, 8.199], [2.085, 2.076, 2.539], [9.857, 3.184, 8.63], [0.385, 6.353, 9.369], [5.835, 6.923, 8.779], [3.355, 2.144, 8.045], [9.616, 7.476, 8.859], [4.742, 2.693, 8.392], [0.169, 8.858, 3.699], [7.545, 0.286, 2.418], [4.741, 3.897, 9.306], [7.366, 2.449, 3.398], [1.973, 3.836, 0.754], [7.932, 3.722, 3.871], [7.132, 9.466, 3.359], [5.116, 2.096, 2.288], [7.05, 7.672, 8.251], [9.242, 8.292, 10.09], [8.112, 1.558, 2.657], [9.072, 6.004, 2.221], [9.197, 2.089, 1.794], [5.937, 2.367, 3.415], [5.14, 1.593, 1.034]], "H": [[5.765, 4.236, 9.457], [6.047, 3.821, 1.548], [4.189, 4.72, 8.833], [6.739, 5.22, 0.964], [8.2, 6.976, 4.331], [5.095, 3.104, 7.455], [8.872, 3.466, 9.038], [0.771, 5.749, 8.538], [6.171, 5.995, 9.251], [9.965, 1.345, 1.601], [9.669, 2.96, 2.244], [9.199, 9.728, 2.331], [8.515, 7.686, 0.512], [4.122, 2.482, 2.474], [9.945, 6.499, 1.811], [8.887, 5.094, 1.654], [4.318, 3.719, 0.163], [8.187, 5.921, 8.716], [7.215, 8.577, 8.812], [4.201, 1.704, 0.502], [9.019, 3.7, 3.993], [6.822, 8.044, 7.27], [5.16, 6.589, 7.989], [0.427, 3.89, 9.065], [1.994, 4.042, 9.814], [7.642, 4.474, 3.134], [9.317, 5.724, 3.239], [9.964, 5.66, 10.027], [8.198, 6.655, 2.17], [2.64, 2.98, 8.018], [8.795, 2.401, 0.82], [3.398, 1.755, 7.04]], "N": [[4.574, 0.583, 5.197], [3.802, 3.257, 5.471], [1.425, 7.084, 10.033], [5.772, 6.994, 3.391], [5.069, 10.027, 7.902], [2.556, 8.489, 7.542], [7.852, 7.341, 5.235], [9.683, 9.542, 4.75], [9.264, 1.919, 6.072], [5.863, 5.313, 5.58], [1.481, 9.924, 0.565], [3.921, 5.076, 3.511], [2.478, 0.815, 2.807], [9.94, 9.038, 2.473], [2.827, 1.059, 8.865], [4.254, 6.53, 1.074], [10.062, 9.781, 7.388], [4.251, 9.343, 2.735], [3.803, 8.937, 0.003], [7.608, 1.364, 8.198], [1.777, 1.13, 5.51], [6.314, 8.408, 1.024], [8.579, 4.703, 6.348], [2.688, 8.528, 4.774], [5.091, 8.049, 5.951], [6.497, 2.643, 6.048], [8.601, 9.618, 9.872], [3.152, 6.017, 6.115], [0.085, 1.808, 9.051], [1.916, 3.058, 3.514], [2.052, 4.969, 1.524], [1.396, 5.964, 4.049], [1.148, 3.98, 6.032], [2.061, 7.903, 2.078], [0.42, 6.873, 6.416], [7.174, 10.022, 6.091], [6.154, 1.032, 0.226], [6.27, 4.791, 1.753]], "Si": [[1.512, 1.304, 9.917], [2.142, 2.728, 5.258], [2.276, 4.74, 3.175], [5.764, 8.557, 2.667], [3.371, 7.758, 6.165], [5.039, 7.749, 0.101], [9.106, 0.551, 8.629], [3.482, 9.628, 8.591], [7.179, 9.875, 0.722], [5.144, 2.222, 5.006], [0.737, 8.258, 7.607], [1.476, 5.67, 5.763], [7.161, 4.135, 5.487], [5.476, 9.708, 6.278], [5.923, 1.258, 8.695], [7.988, 9.227, 4.864], [2.563, 6.573, 1.017], [3.384, 10.043, 4.112], [1.648, 7.678, 3.743], [8.867, 6.393, 6.522], [5.048, 5.766, 2.418], [0.703, 8.456, 0.915], [7.652, 1.496, 6.51], [4.211, 4.905, 5.233], [9.772, 3.454, 6.738], [3.018, 9.536, 1.499], [6.061, 6.936, 5.052], [0.269, 0.572, 5.924]]}}, "run_times": ["melt and quenches on learned NEPs in LAMMPS, and an anneal on PET-MAD-S 1.6, 6 runs (120 to 123 atoms): 3,687 to 3,869 s each on 4 vCPUs (Intel Xeon).", "r²SCAN+rVV10 relaxation in VASP, 6 runs (120 to 123 atoms): 430 to 2,355 s each on 16 vCPUs (AMD EPYC).", "r²SCAN response to a field in VASP, 3 runs (120 to 123 atoms): 1,061 to 2,220 s each on 16 vCPUs (AMD EPYC).", "r²SCAN+rVV10 force constants in VASP, 3 runs (120 to 123 atoms): 495 to 934 s each on 16 vCPUs (AMD EPYC, Intel Xeon).", "r²SCAN+rVV10 elastic constants in VASP, 6 runs (120 to 123 atoms): 434 to 1,761 s each on 16 vCPUs (AMD EPYC, Intel Xeon).", "HSE06 levels in VASP, 4 runs (120 to 123 atoms): 97 to 951 s each on 16 vCPUs (AMD EPYC).", "r²SCAN optical spectrum in VASP, 4 runs (120 to 123 atoms): 166 to 565 s each on 16 vCPUs (AMD EPYC, Intel Xeon).", "r²SCAN response to a field in VASP, with no result: 125 s on 16 vCPUs (AMD EPYC)."]}